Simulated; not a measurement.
{"formula": "FeAsO4", "space_group": "Pmn2_1", "property": "effective masses", "method": {"name": "r²SCAN+U without spin–orbit coupling or phonons, as the bare bands' conductivity masses, averaged over each edge's carriers at 300 K", "program": "The DFT code and BoltzTraP2 26.3.1"}, "notes": ["A carrier's mass is the harmonic mean over directions.", "The distance to the next band is the least at one k-point, among the states within 0.1 eV of the edge.", "The moments are held in their order, which a real crystal may have lost at 300 K. Another order, even of nearly the same energy, can halve or double a heavy mass.", "Values are capped at 50 mₑ. A heavier mass is only rough, and the interpolation's noise can make it far too light.", "These masses can depend strongly on the U, and with the same U two codes differed by a quarter in one of our tests. Real carriers in such a crystal may hop as small polarons, which are left out.", "The remaining notes are on the crystal's structure and ground state.", "In our tests on oxides, the gap in r²SCAN with a U missed measured ones by 0.5 eV on average, and was about as often too wide as too narrow.", "r²SCAN+U can choose the wrong magnetic order, or give one to a crystal that really has none."], "caution": "Some of these results are doubtful; see the notes after them.", "structure": {"cell": {"a": 5.799, "b": 4.896, "c": 4.697}, "sites": [["Fe", "2a", 0, 0.0486, 0], ["As", "2a", 0, 0.6416, 0.434], ["O", "2a", 0, 0.3301, 0.2977], ["O", "2a", 0, 0.6891, 0.7845], ["O", "4b", 0.2222, 0.8299, 0.2867]], "relaxed_in": "r²SCAN+U (U = 2.5 eV on Fe)", "starting_structure": "a calculated one from the Alexandria database"}, "values": {"electron_mass_mₑ": 21, "electron_masses_by_direction_mₑ": {"along a": 14, "along c": 18, "along b": "over 50"}, "electron_density_of_states_mass_mₑ": 21, "effective_density_of_conduction_states_at_300_K_per_cm3": 2.5e+21, "distance_to_the_next_conduction_band_of_its_spin_eV": 0.0, "hole_mass_mₑ": 2.8, "hole_masses_by_direction_mₑ": {"along a": 1.2, "along b": 6.6, "along c": 9.8}, "hole_density_of_states_mass_mₑ": 3.9, "effective_density_of_valence_states_at_300_K_per_cm3": 1.9e+20, "distance_to_the_next_valence_band_of_its_spin_eV": 0.03}, "ground_state": {"method": "r²SCAN+U", "program": "dft", "energy_above_hull_meV_per_atom": 51, "magnetic_order": "antiferromagnetic"}, "notes_on_the_results": {"notes": ["Electrons: 14.0 mₑ along a, 18.0 along c and 60 along b, with a harmonic mean of 20.9. Their density-of-states mass, with all bands and valleys, is 21.3 mₑ. At the edge's own wavevector, the next band of its spin lies 0.09 eV higher. Among the states within 0.1 eV of the edge, that vertical distance falls to zero.", "The magnetic cell is twice as large as the crystal's primitive cell. That folds the bands, so the next band can be the same one, brought from another wavevector.", "The remaining notes are on the crystal's structure and ground state.", "The crystal lies 51 meV per atom above another structure of this formula, one from our own calculations in space group Pbcn.", "Another structure of this formula, a measured one (COD 1544550) in space group P2_1/c, lies 49 meV per atom below the crystal."], "on_the_method": {"known_error": "We have no test on magnets or on bands as narrow as its electrons', whose masses depend strongly on the functional and the U, and whose real carriers often hop as small polarons."}}, "run_times": {"this_property": ["r²SCAN+U single point with band energies, 6 runs (24 atoms, 144 k-points, spin-polarised): from 20 s (bands at 1 k-point) to 5.0 min (bands at 320 k-points) on 16 vCPUs (Intel Xeon), summing to 13 min.", "BoltzTraP2, band interpolation and Boltzmann transport (24 atoms, 28 bands, 459 irreducible k-points): 10 s on 4 vCPUs (Intel Xeon).", "Together these used 3.4 vCPU-hours."]}}